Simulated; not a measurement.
{"formula": "Nb0.5V0.5Si2", "space_group": "P6_222", "property": "random alloy", "of": {"alloy": "Nb1-xVxSi2", "x": 0.5}, "method": {"name": "r²SCAN on a special quasirandom cell of 54 atoms, at 0 K and without the entropy of mixing", "program": "The DFT code, and icet 4.0 for the arrangement", "known_error": "We have no test on such alloys, and in our tests on eight alloys of two metals, the mixing energy missed the measured or fitted one by 17 meV per atom on average, and by 48 in Cu–Au."}, "notes": ["The distances are means over each shared site's 10 nearest atoms.", "The formation energy is relative to bcc Nb, bcc V and diamond Si."], "structure": {"cell": {"a": 4.674, "c": 6.461}, "sites": [[{"Nb": 0.5, "V": 0.5}, "3c", 0.5, 0, 0], ["Si", "6i", 0.1604, 0.3208, 0]], "relaxed_in": "r²SCAN", "starting_structure": "one between the relaxed NbSi2 and VSi2, both begun in the structure of NbSi2, which is a measured one from the Crystallography Open Database"}, "values": {"mixing_energy_meV_per_atom": 27.3, "interaction_parameter_eV_per_shared_site": 0.328, "formation_energy_eV_per_atom": -0.472, "net_spin_moment_μB_per_atom": 0.0, "density_g_per_cm3": 5.22, "volume_Å3_per_atom": 13.58, "volume_above_vegards_law_percent": 0.6, "mean_nearest_neighbour_distances_Å": {"Nb–Si": 2.67, "V–Si": 2.62}}, "ground_state": {"method": "r²SCAN", "program": "dft", "energy_above_hull_meV_per_atom": 27}, "notes_on_the_results": {"notes": ["The mixing energy takes the end members on the cell's own k-points, and would be 27.5 meV per atom with them on their usual meshes. In our tests on small cells of metals, the k-points left errors of up to 4 meV per atom in the mixing energy.", "The cell's spins were started in the ferromagnetic order that was found for VSi2. No other start was tried, so a lower state may exist, and a real alloy's spins may be disordered. The mixing energy is taken from each end member's own lowest state, which for NbSi2 has no moments.", "The cell ended with next to no moment.", "The structure is the supercell's average, in NbSi2's symmetry, and the atoms lie up to 0.10 Å from its sites. A learned potential took the relaxation's first steps, and DFT finished it.", "Another structure of this formula, one from the Materials Project in space group P2, lies 2 meV per atom above the crystal, which counts as a tie, and has nearly the same volume."]}, "run_times": {"this_property": ["r²SCAN single point, 5 runs (9 atoms): from 7 s (384 k-points, light settings) to 12 s (968 k-points) on 4 vCPUs (AMD EPYC), summing to 50 s.", "r²SCAN relaxation (9 atoms, 384 k-points, 4 steps): 10 s on 4 vCPUs (AMD EPYC).", "r²SCAN single point with band energies (9 atoms, 384 k-points, bands at 152 k-points): 21 s on 4 vCPUs (AMD EPYC).", "The learned potential PET-OMat, first guess at the structure, which DFT may not use (9 atoms): 9 s on 4 vCPUs (AMD EPYC).", "r²SCAN single point, 9 runs: from 5 s (9 atoms, 384 k-points, light settings) to 24 s (9 atoms, 968 k-points, spin-polarised) on 4 vCPUs (AMD EPYC), summing to 2.2 min.", "r²SCAN single point, 6 runs: from 11 s (18 atoms, 192 k-points, spin-polarised, light settings) to 98 s (54 atoms, 140 k-points) on 16 vCPUs (AMD EPYC), summing to 3.3 min.", "r²SCAN relaxation (9 atoms, 384 k-points, 5 steps): 12 s on 4 vCPUs (AMD EPYC).", "r²SCAN relaxation, 3 runs (4 steps): from 7 s (9 atoms, 968 k-points) to 4.8 min (54 atoms, 60 k-points, spin-polarised) on 16 vCPUs (AMD EPYC), summing to 9.4 min.", "r²SCAN single point with band energies (9 atoms, 968 k-points, bands at 182 k-points, spin-polarised): 14 s on 16 vCPUs (AMD EPYC).", "The learned potential PET-OMat, relaxations of the shaken end members, with the choice of their supercell (54 atoms): 23 s on 4 vCPUs (AMD EPYC).", "icet and the learned potential PET-OMat, search for a special quasirandom structure, and its relaxation to start DFT from (54 atoms): 27 s on 4 vCPUs (AMD EPYC).", "Together these used 3.8 vCPU-hours.", "Its runs, timed or not, include those on its pure end members."]}}